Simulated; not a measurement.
{"material": "amorphous La₄₄Ta₃₁Al₂₅ oxide", "nominal_atomic_percent": {"Al": 8.9, "La": 15.66, "O": 64.41, "Ta": 11.03}, "how_its_cells_were_made": "The learned potential PET-MAD-S 1.6 cooled 6 melts of about 101 atoms (starting temperature 4100 to 4500 K) at 90 to 99 K/ps, with its pressure corrected to DFT's, to 45% of their starting temperature, and then to 300 K in a few ps. VASP, in r²SCAN+rVV10 without spin, then relaxed each glass's atoms and volume at 0 K. Springs kept the hot anions from pairing. So fast a quench leaves more disorder than a real glass has, and the composition may really crystallise or unmix.", "cell": "Number 3 of 6. One cell's values scatter about the glass's.", "atoms_in_the_cell": {"Al": 9, "La": 16, "O": 65, "Ta": 11}, "structure": {"method": "A learned potential's quench, last relaxed in r²SCAN+rVV10 by our DFT code.", "cubic_cell_side_angstrom": 11.313, "positions_angstrom": {"Al": [[5.59, 9.78, 5.0], [10.33, 1.8, 7.06], [10.51, 0.54, 4.38], [2.08, 2.88, 5.92], [6.97, 5.36, 1.94], [2.7, 8.9, 0.23], [5.3, 7.05, 10.97], [10.41, 1.02, 1.6], [6.2, 7.36, 8.11]], "La": [[8.46, 7.83, 11.21], [3.58, 5.12, 8.19], [0.06, 8.65, 5.89], [3.89, 10.01, 8.79], [2.5, 5.1, 0.45], [4.95, 1.27, 5.87], [5.27, 10.27, 1.76], [7.48, 7.04, 5.24], [2.29, 1.38, 0.03], [2.27, 11.29, 3.58], [8.32, 10.42, 7.26], [9.12, 3.53, 10.93], [10.83, 4.89, 6.18], [10.98, 10.71, 9.66], [7.96, 3.13, 4.27], [4.26, 4.83, 4.31]], "O": [[3.15, 6.3, 6.0], [6.98, 2.62, 6.39], [1.29, 1.1, 9.19], [10.44, 9.6, 7.63], [8.06, 4.39, 9.0], [0.56, 0.28, 1.02], [7.41, 1.78, 9.95], [9.37, 0.84, 0.13], [5.54, 3.47, 8.55], [4.34, 10.01, 6.42], [1.69, 3.1, 1.61], [9.07, 9.39, 4.85], [0.31, 7.62, 3.22], [7.75, 9.93, 1.14], [9.27, 8.08, 2.35], [4.61, 10.75, 3.89], [4.26, 5.78, 10.46], [8.33, 10.06, 9.88], [0.23, 1.57, 3.42], [4.48, 0.96, 8.32], [1.33, 3.84, 4.54], [6.77, 9.26, 3.52], [6.34, 6.73, 1.04], [0.31, 10.62, 4.78], [4.39, 8.58, 11.16], [7.37, 8.23, 7.2], [1.84, 7.49, 0.81], [10.36, 3.38, 7.88], [6.64, 0.95, 1.33], [11.31, 3.19, 10.4], [4.49, 7.77, 7.98], [3.8, 3.54, 6.15], [6.94, 3.66, 1.42], [6.66, 5.31, 3.7], [10.85, 6.73, 7.59], [1.57, 4.16, 7.33], [3.95, 1.03, 1.82], [10.1, 2.77, 1.8], [6.59, 7.39, 9.8], [4.67, 2.45, 11.11], [10.73, 8.4, 10.32], [2.79, 1.48, 5.08], [2.52, 3.45, 9.71], [0.76, 1.92, 6.78], [6.73, 10.95, 5.69], [9.68, 0.77, 8.27], [10.09, 4.43, 3.84], [8.33, 4.81, 6.06], [4.28, 4.01, 2.01], [1.5, 6.08, 9.69], [2.47, 8.65, 4.51], [5.72, 2.48, 3.73], [5.75, 11.2, 10.36], [9.57, 1.52, 5.48], [8.75, 5.69, 1.75], [9.47, 0.09, 2.93], [2.88, 9.46, 1.94], [9.84, 6.74, 4.74], [9.84, 5.89, 10.36], [3.04, 6.26, 2.87], [2.22, 10.13, 10.43], [2.11, 8.78, 7.3], [5.25, 7.99, 5.15], [6.08, 5.79, 7.2], [0.29, 5.3, 2.02]], "Ta": [[7.12, 4.19, 7.49], [11.15, 6.8, 9.43], [8.55, 9.64, 3.09], [0.92, 2.91, 8.77], [7.64, 0.08, 11.05], [5.52, 1.87, 9.6], [2.1, 7.8, 2.76], [0.36, 3.45, 2.86], [5.34, 2.46, 1.84], [10.17, 6.24, 2.93], [3.5, 8.14, 6.18]]}}, "density": {"method": "The volume that VASP's r²SCAN+rVV10 gave after the learned potential's quench.", "known_error": "It was 4% from the measured density (root mean square) in 45 oxide glasses and dense films.", "g_per_cm3": 6.3}, "thermal_conductivity": {"method": "Calculated by the harmonic theory of Allen and Feldman, in r²SCAN+rVV10 without spin, by our plane-wave PAW DFT code. That relaxed the cell's atoms again at its volume, to 0.003 eV/Å, and found its force constants by perturbation theory, at 500 eV and Γ. They were interpolated to 4×4×4 wavevectors, with the long-ranged forces of the Born charges. A mode's diffusivity sums its couplings to the others by the heat flux, and we gave that sum's delta function a Gaussian's standard deviation of 1.1 meV, which is four spacings of the lower half of the modes. The modes have Bose–Einstein statistics, and the structure is frozen at every temperature. Anharmonicity, the long free paths of sound waves, any electrons' heat and a film's interfaces are left out.", "known_error": "It usually reads low, and it failed its check on films. For about 55 bulk oxide glasses at room temperature, it gave a median 0.8 of the measured value, and 0.65 to 1.1 for eight in ten. About a quarter of those were measured as diffusivities, which we multiplied by our own heat capacities. For 19 oxide and nitride films the median was 0.8 too, but that range was 0.5 to 1.6, and it predicted the changes between one laboratory's films no better than assuming none. In–Zn and In–Ga–Zn oxides read 0.45 to 0.75, and no oxide of Hf or Zr could be checked. Other temperatures are nearly unchecked, and the cold values can be much lower still, as Si₃N₄'s was at 100 K.", "at_300_k_w_per_m_k": 0.684, "along_x_y_and_z_at_300_k_w_per_m_k": [0.691, 0.637, 0.724], "by_temperature_w_per_m_k": {"100 K": 0.362, "150 K": 0.485, "200 K": 0.574, "250 K": 0.638, "300 K": 0.684, "400 K": 0.743, "500 K": 0.776, "600 K": 0.796}}, "dielectric_response": {"method": "Perturbation theory in r²SCAN+rVV10 by our DFT code, on a shifted 2×2×2 mesh, with the ions' part from the harmonic modes at Γ. One soft mode can dominate that part in a cell.", "known_error": "These weren't themselves checked against measurements. In 356 oxide cells both constants were a median 2% above those of a method in VASP, whose static constant erred by about 25% against measured oxides. That one was 1.6 to 1.8 times too high for five of nine films with much La or Zr, and only 0.4 to 0.6 of the four highest measured constants, those of Nb₂O₅, SrTa₂O₆, LaLuO₃ and a bismuth borate.", "electronic_dielectric_constant": 3.87, "static_dielectric_constant": 19.8, "mean_born_charges_e": {"Al": 2.77, "La": 4.19, "O": -2.32, "Ta": 5.34}}, "run_times": ["r²SCAN+rVV10 relaxation, perturbation theory with a field and Allen–Feldman sums in our DFT code (101 atoms): 655 s on 16 vCPUs (AMD EPYC)."]}